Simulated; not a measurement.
{"formula": "Er2Co(SO4)2(TeO3)2", "space_group": "P-1", "property": "refractive index and optical absorption", "method": {"name": "r²SCAN+U by independent particles, moved to HSE06's gap, without excitons, local fields, phonons or spin–orbit coupling", "program": "our DFT code", "known_error": "We have no test on magnets or with 4f electrons held in the core, and in our tests on 54 other crystals with direct gaps over 1.2 eV, it missed the refractive index measured below the gap by 3% on average."}, "notes": ["In a magnet one shift for all transitions is crude, and those within an ion's own shell, which colour many such crystals, are missing. If p, d or f levels of Te form a band edge, spin–orbit coupling mixes them, which can brighten a weak or forbidden transition, though not one that parity forbids, and can shrink the spread between polarisations. The 4f electrons of Er are held in the core, so every transition from or to them is missing, and the real crystal can absorb light below these onsets.", "The onsets share the error of HSE06's gap. In our tests on 44 magnetic insulators of 3d metals, HSE06 missed the measured gap, mostly an edge of absorption, by 0.7 eV on average, and was usually too wide.", "Coordinates of k are in the reciprocal axes of the conventional cell.", "The remaining notes are on the crystal's structure and ground state.", "Er is calculated as trivalent, with its 4f electrons held in the core, so their moment and levels are left out. Its PAW file is pslibrary's, regenerated with an added f projector that was set by agreement with VASP.", "VASP's runs for spin–orbit coupling didn't start from the ground state's filling of the orbitals, and with a U they may have ended in others.", "In our tests on oxides, the gap in r²SCAN with a U missed measured ones by 0.5 eV on average, and was about as often too wide as too narrow.", "The ground state's values with spin–orbit coupling are our DFT code's without it, plus the changes that VASP finds in r²SCAN+U, since our DFT code can't add it with our PAW files that hold 4f electrons in the core.", "r²SCAN+U can choose the wrong magnetic order, or give one to a crystal that really has none."], "caution": "The crystal's structure or ground state is in some doubt; see the notes after the results.", "structure": {"cell": {"a": 5.228, "b": 7.756, "c": 8.041, "alpha": 64.59, "beta": 72.86, "gamma": 85.71}, "sites": [["Er", "2i", 0.0779, 0.2517, 0.5186], ["Co", "1a", 0, 0, 0], ["Te", "2i", 0.4856, 0.7243, 0.1637], ["S", "2i", 0.2369, 0.7555, 0.7469], ["O", "2i", 0.0978, 0.5939, 0.7522], ["O", "2i", 0.1331, 0.7735, 0.9295], ["O", "2i", 0.179, 0.9269, 0.5849], ["O", "2i", 0.2474, 0.5585, 0.3983], ["O", "2i", 0.2516, 0.9215, 0.1723], ["O", "2i", 0.2746, 0.1957, 0.7458], ["O", "2i", 0.4728, 0.2692, 0.2893]], "relaxed_in": "r²SCAN+U (U = 2.3 eV on Co)", "starting_structure": "a calculated one from the Materials Project"}, "values": {"refractive_index_at_long_wavelengths": 1.82, "electronic_permittivity": 3.31, "refractive_index_at_589_nm": 1.85, "refractive_index_at_589_nm_by_polarisation": {"at 29° from c": 1.79, "at 54° from b": 1.86, "at 21° from a": 1.88}, "birefringence_at_long_wavelengths": 0.084, "birefringence_at_589_nm": 0.093, "abbe_number": 44, "onset_of_direct_absorption_at_1_per_μm_eV": 5.22, "onset_above_band_gap_eV": 0.45, "onset_of_direct_absorption_at_10_per_μm_eV": 6.1, "direct_absorption_at_589_nm_per_μm": 0, "efficiency_of_an_ideal_solar_cell_0.5_μm_thick_by_direct_absorption_percent": 0.0}, "ground_state": {"method": "r²SCAN+U", "program": "our DFT code", "energy_above_hull_meV_per_atom": 0, "magnetic_order_without_4f_moments": "ferromagnetic", "kind_of_order_is_decided_in_this_method": false}, "notes_on_the_results": {"notes": ["Every transition is moved up by 1.08 eV, which makes the least direct gap 4.80 eV, as in HSE06. The band gap in HSE06 is 4.76 eV, and without phonons nothing is absorbed between the two.", "The transition across r²SCAN+U's least direct gap, at the zone-boundary point k = (0.5, 0, 0.5), is forbidden or nearly so: its Kane energy 2|p|²/m is under 0.01 eV. The first transition at that point whose mean Kane energy is 1 eV or more lies 1.54 eV higher.", "Direct absorption that is under 1 per μm, but can still matter in a thick piece, begins at the least direct gap of 4.80 eV.", "Some polarisation reaches 1 per μm at 5.17 eV, and at 5.78 eV all of them do, a spread of 0.61 eV. The first polarisation lies at 54° from b and the last at 16° from c, 66° apart.", "Up to 12 eV, the mean ε₂, smoothed, has peaks of 3.3 at 7.4 eV, 3.4 at 9.4 eV and 3.6 at 11.7 eV.", "The remaining notes are on the crystal's structure and ground state.", "The magnetic order is undecided, since the lowest states are too close to rank with confidence."]}, "run_times": {"this_property": ["Our DFT code, HSE06 single point with band energies (21 atoms, 24 k-points, bands at 7 k-points, spin-polarised): 9.5 min on 16 vCPUs (AMD EPYC).", "Our DFT code, r²SCAN+U single point with independent-particle optics, 2 runs (21 atoms, 160 k-points, spin-polarised): 2.5 min (1 k-point for the optics, 51 empty bands) and 17 min (77 empty bands) on 16 vCPUs (AMD EPYC).", "Together these used 7.8 vCPU-hours."]}}